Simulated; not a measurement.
{"formula": "La3Zn3Ge", "space_group": "Imm2", "property": "relaxed structure and formation energy", "method": {"name": "r²SCAN", "program": "dft", "known_error": "On alloys and other crystals with few anions or none in our tests, it missed measured formation enthalpies by 0.05 eV per atom and volumes by 1.5% on average. Its competing phases and elements may have used any of our builds. Put on one zero, their energies agreed within 0.13 meV per atom in nine of ten, but about one magnetic run in fifty ended in another state."}, "notes": ["A learned potential took the relaxation's first steps, and DFT finished it. No distortion of lower symmetry was looked for, except any that an order of spins or orbitals brings, so the crystal may be unstable against one.", "The hull is built from a list of measured and predicted phases of these elements, in the same method. Most of those were relaxed by a learned potential and then loosely by DFT, which in a few left the potential's cell as it was.", "The states at the Fermi level are averaged over about 0.1 eV.", "A label such as La1 counts that element's sites, in the structure's order.", "The formation energy is relative to double hcp La, hcp Zn and diamond Ge.", "Our list of phases has no other structure of this formula, so none was compared.", "r²SCAN can give a metal moments that are too large, or that the real one lacks, and can choose the wrong order."], "caution": "Some of these results are doubtful; see the notes after them.", "values": {"formation_energy_eV_per_atom": -0.493, "energy_above_hull_meV_per_atom": 91, "cohesive_energy_eV_per_atom": 3.36, "band_gap_eV": 0.0, "states_at_fermi_level_per_eV_per_atom": 0.78, "unenhanced_sommerfeld_coefficient_mJ_per_K2_per_mol_of_atoms": 1.85, "density_g_per_cm3": 6.25, "volume_Å3_per_atom": 26.03, "magnetic_order": "antiferromagnetic", "kind_of_order_is_decided_in_this_method": false, "net_moment_μB_per_formula_unit": 0.0, "dimensions_of_bonding": 3, "is_polar": true, "nearest_neighbours_Å": {"Zn–Ge": 2.53, "Zn–Zn": 2.54, "La–Zn": 3.17, "La–Ge": 3.23}, "neighbours": {"La1": "5 Zn (4 at 3.17 and 1 at 3.62 Å), 2 Ge at 3.23 Å and 4 La at 3.94 Å", "La2": "7 Zn (4 at 3.22, 2 at 3.28 and 1 at 3.48 Å) and 4 La at 3.94 Å", "La3": "4 Ge at 3.23 Å and 8 Zn (4 at 3.34, 2 at 3.36 and 2 at 3.53 Å)", "Zn1": "2 Ge at 2.58 Å (111° apart) and 7 La (4 at 3.17, 2 at 3.36 and 1 at 3.48 Å)", "Zn2": "2 Zn at 2.54 Å (114° apart) and 7 La (4 at 3.22, 2 at 3.53 and 1 at 3.62 Å)", "Zn3": "1 Ge at 2.53 Å, 2 Zn at 2.54 Å and 6 La (2 at 3.28 and 4 at 3.34 Å)", "Ge": "3 Zn (1 at 2.53 and 2 at 2.58 Å) and 6 La at 3.23 Å"}, "lowest_mixture_of_other_formulas": [{"formula": "LaZn2", "space_group": "Imma", "share_of_atoms": 0.571, "formation_energy_eV_per_atom": -0.4, "structure_is_from": "the Materials Project"}, {"formula": "La4Ge3", "space_group": "I-43d", "share_of_atoms": 0.333, "formation_energy_eV_per_atom": -0.974, "structure_is_by_analogy": true}, {"formula": "LaZn", "space_group": "Pm-3m", "share_of_atoms": 0.095, "formation_energy_eV_per_atom": -0.329, "structure_is_from": "the Materials Project"}], "energy_above_that_mixture_meV_per_atom": 91}, "structure": {"cell": {"a": 4.298, "b": 4.26, "c": 19.903}, "sites": [["La", "2a", 0, 0, 0], ["La", "2a", 0, 0, 0.3734], ["La", "2b", 0, 0.5, 0.1776], ["Zn", "2a", 0, 0, 0.5481], ["Zn", "2a", 0, 0, 0.8181], ["Zn", "2b", 0, 0.5, 0.7488], ["Ge", "2b", 0, 0.5, 0.6215]], "relaxed_in": "r²SCAN", "before_relaxation": {"source": "a calculated one from the Alexandria database", "space_group": "Imm2", "cell": {"a": 4.187, "b": 4.369, "c": 19.89}, "sites": [["La", "2a", 0, 0, 0], ["La", "2a", 0, 0, 0.3721], ["La", "2b", 0, 0.5, 0.1773], ["Zn", "2a", 0, 0, 0.5459], ["Zn", "2a", 0, 0, 0.8199], ["Zn", "2b", 0, 0.5, 0.749], ["Ge", "2b", 0, 0.5, 0.6213]]}}, "notes_on_the_results": {"notes": ["The magnetic order is undecided, since the lowest states are too close to rank with confidence."]}, "run_times": {"relaxation_and_ground_state": ["The learned potential PET-MAD, first guess at the structure, which DFT may not use (7 atoms): 13 s on 4 vCPUs (AMD EPYC).", "r²SCAN single point, 4 runs (7 atoms): from 26 s (200 k-points, light settings) to 89 s (200 k-points, spin-polarised, light settings) on 4 vCPUs (Intel Xeon), summing to 3.6 min.", "r²SCAN single point, 8 runs (spin-polarised): from 22 s (14 atoms, 96 k-points, light settings) to 2.1 min (28 atoms, 128 k-points, light settings) on 16 vCPUs, summing to 6.0 min.", "r²SCAN relaxation, 2 runs (spin-polarised): 82 s (14 atoms, 100 k-points, 5 steps) and 92 s (7 atoms, 200 k-points, 7 steps) on 16 vCPUs (Intel Xeon).", "r²SCAN single point with band energies (14 atoms, 256 k-points, bands at 156 k-points, spin-polarised): 80 s on 16 vCPUs (AMD EPYC).", "Together these used 3.0 vCPU-hours."]}}